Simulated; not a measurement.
{"material": "amorphous SiO₂/largely crystalline HfO₂ with an oxide layer of 75% La and 25% Tc", "family": "dipole layers between amorphous silica and largely crystalline hafnia", "design": {"dopant": "La", "codopant": "Tc", "share": 25}, "added_cations_1e14_per_cm2": {"La": 5.44, "Tc": 1.81}, "method": "Learned potentials made this structure. NEP89 quenched the two films, and PET-MAD relaxed them, and then, with every mass set to 25 u, melted the middle of the stack at 5000 K, held it at 3200 K for 4.5 ps, cooled it to 1400 K in 9 ps and then to 100 K, and relaxed it. r²SCAN at 500 eV (PAW, Γ point, dipole correction) then relaxed it for up to 12 steps, towards 0.12 eV/Å. Atoms tagged 0 stayed where the potentials put them, and those tagged 2 moved as one body. The undoped stacks' and crystalline oxides' values were calculated beforehand in the DFT code, with the same PAW files. A threshold shift is the vacuum step of a blank, which is the same stack with a layer of HfO₂, less this stack's. In trials with Tc alone, no chain of bonds joined the silica to the hafnia in 8 of 11 cells. The shift of such a cell is that of two separate faces with the oxide between them, and not of a bonded gate stack.", "check_against_measurements": "This method missed its check: for six elements, differences between mean shifts were 0.32 V off, where 0.25 was allowed and predicting no change gives 0.44. That supports a large change's direction, and not its size. The other quantities are unchecked. No measured shift was compared for Tc.", "limits": "There is no silicon channel, gate metal or fixed charge, and the layer was put at the interface by hand. The potentials have no explicit long-range electrostatics. PET-MAD's energies favour large dipoles more than r²SCAN's do, so it probably exaggerates differences between layers. The slab's free faces can set its gap. The melt's height is fixed by an assumed volume for each oxide, which the added thickness mostly repeats.", "note": "This is one small glass. Its step scatters from glass to glass by 0.6 to 1.2 V, depending on the layer, so only the mean of many is a prediction. A state's shares are as the DFT code divides it among the atoms, and another division would give other shares.", "zero_of_the_shifts": "The blank only adds HfO₂ to HfO₂, which should shift nothing, yet its vacuum step lies 0.26 ± 0.05 V from that of the stack with no layer, for an unknown cause. So the zero of these shifts is unsure by about that much, and those from the blank were mostly more negative than the measured ones.", "threshold_shift_of_all_cells_V": {"mean": -0.511, "standard_error": 0.071, "cells": 113, "mean_from_the_stack_with_no_layer": -0.247}, "r2SCAN": {"vacuum_step_hafnia_less_silica_eV": -1.005, "slab_gap_eV": 1.788, "highest_filled_state_shares": {"O": 0.81, "Si": 0.0, "Hf": 0.01, "Tc": 0.0, "La": 0.17}, "lowest_empty_state_shares": {"O": 0.49, "Si": 0.0, "Hf": 0.01, "Tc": 0.48, "La": 0.02}, "threshold_shift_V": -0.334, "largest_force_left_eV_per_angstrom": 0.435, "dopants": {"La": {"effective_coordination_number": 4.83, "oxygen_bond_angstrom": 2.394, "share_of_its_oxygens_on_Si": 0.43, "share_of_its_oxygens_on_Hf": 0.32}, "Tc": {"effective_coordination_number": 4.0, "oxygen_bond_angstrom": 1.732, "share_of_its_oxygens_on_Si": 0.0, "share_of_its_oxygens_on_Hf": 0.12}}, "Si_O_Si_bridges": 41, "oxygens_on_one_Si": 14, "O_O_bonds": 0}, "structure_from_the_learned_potentials": {"cell_angstrom": [10.5, 10.5, 31.0], "elements": "O Si O O O O Si O O O Si O O O Si O O Si O Si O Si O O O Si O Si Si O Si Si O O O O Si O O O O O Si O O O O O Si Si Si Si O O O O O O O O Si O O Si Si Si O O Si O Si O Hf O O O Hf Hf Hf O O O Hf Hf O O O Hf Hf O O Hf O O O O Hf O O Hf Hf Hf O O O O O O Hf O Hf O O O O O Hf O Hf Hf O Hf O Hf O O O O O O Hf O Hf O O O O O Hf Hf O O O O Tc O O O O O O O O O O La O O O Tc La La O La La O O La", "tags": "101011110110010110111010100010111101110000100001001010100100000101101100222222211122122112121111122112221122211121212121212121212211221212111211111111111111111111111111", "positions_angstrom": [[7.131, 6.883, 17.993], [9.276, 6.598, 9.156], [1.209, 10.148, 10.468], [2.996, 5.014, 5.439], [7.175, 1.636, 11.62], [5.833, 7.44, 13.252], [4.214, 4.739, 11.385], [1.951, 1.88, 13.909], [1.563, 6.036, 7.17], [8.785, 6.606, 10.744], [0.775, 1.967, 12.87], [9.256, 2.443, 7.724], [2.486, 1.594, 9.163], [10.476, 0.497, 12.715], [8.118, 1.306, 7.612], [6.43, 9.76, 10.71], [10.311, 8.435, 11.855], [5.619, 5.34, 8.71], [1.634, 6.498, 18.688], [2.678, 0.336, 10.199], [7.996, 4.072, 12.045], [3.418, 9.474, 7.693], [5.197, 5.46, 10.249], [8.483, 7.932, 8.638], [6.799, 2.608, 13.948], [4.455, 5.193, 6.142], [5.246, 6.572, 5.78], [1.819, 4.564, 6.506], [6.758, 3.029, 12.38], [4.248, 5.209, 7.8], [3.071, 7.143, 18.252], [1.303, 3.665, 10.49], [5.254, 3.572, 11.968], [0.179, 4.581, 11.245], [0.328, 7.123, 9.102], [0.947, 2.058, 16.707], [10.373, 9.989, 11.372], [2.861, 4.151, 10.609], [0.644, 3.569, 9.011], [4.739, 2.2, 7.856], [10.146, 8.079, 6.728], [4.772, 8.794, 7.117], [6.855, 8.355, 14.064], [6.522, 4.073, 8.191], [7.016, 1.912, 6.579], [3.622, 9.763, 9.296], [6.17, 6.789, 8.238], [3.547, 0.472, 11.521], [5.922, 2.996, 7.1], [5.887, 7.631, 6.864], [7.426, 0.475, 10.471], [8.675, 8.676, 7.212], [2.967, 7.856, 16.828], [8.685, 10.321, 7.261], [1.212, 2.277, 11.339], [0.257, 4.085, 6.403], [2.465, 3.141, 7.028], [9.597, 5.905, 13.073], [2.119, 8.528, 7.546], [7.323, 1.287, 9.027], [10.026, 3.853, 7.857], [3.101, 0.407, 6.96], [5.366, 3.873, 5.84], [9.221, 7.265, 12.219], [0.922, 7.451, 7.609], [9.555, 4.409, 12.41], [6.733, 7.896, 15.632], [9.201, 5.213, 8.257], [6.904, 8.284, 17.227], [5.038, 5.048, 15.422], [3.167, 1.871, 7.708], [7.318, 8.254, 6.374], [9.799, 2.43, 24.031], [8.444, 9.434, 25.492], [3.193, 5.93, 25.502], [8.444, 5.93, 25.493], [9.812, 5.929, 24.025], [7.142, 4.178, 25.131], [9.811, 9.431, 24.023], [10.013, 4.382, 19.869], [8.213, 2.411, 19.592], [9.424, 7.569, 19.824], [1.897, 7.68, 25.132], [7.149, 7.681, 25.123], [1.458, 0.229, 20.418], [8.385, 0.694, 23.541], [5.994, 2.432, 25.56], [7.908, 0.824, 18.06], [8.144, 7.487, 21.382], [3.135, 4.172, 23.551], [1.065, 7.774, 15.181], [1.889, 0.682, 25.139], [6.847, 0.243, 20.137], [6.632, 4.097, 18.437], [7.286, 5.608, 20.876], [3.82, 2.26, 15.939], [5.238, 9.482, 19.798], [0.741, 2.43, 25.561], [5.664, 4.178, 23.747], [5.963, 2.435, 19.817], [3.414, 4.177, 21.455], [4.559, 5.93, 24.029], [0.416, 4.178, 23.748], [6.004, 5.935, 25.551], [9.24, 9.458, 21.711], [5.606, 9.011, 17.923], [3.148, 7.682, 23.547], [5.663, 0.684, 23.747], [4.547, 2.432, 24.038], [9.731, 2.367, 21.855], [3.073, 0.907, 21.4], [4.397, 6.028, 21.927], [6.005, 9.429, 25.553], [6.599, 9.972, 14.051], [5.674, 7.682, 23.735], [4.056, 9.434, 21.783], [7.142, 0.683, 25.13], [6.397, 8.056, 20.63], [4.559, 9.432, 24.031], [0.14, 9.293, 19.921], [3.185, 2.433, 25.52], [3.075, 7.529, 21.48], [8.386, 4.171, 23.543], [8.512, 4.023, 21.3], [0.752, 5.934, 25.556], [3.673, 8.918, 13.38], [3.193, 9.433, 25.503], [4.369, 2.401, 22.008], [0.415, 0.685, 23.748], [3.134, 0.694, 23.552], [6.016, 5.748, 19.214], [4.351, 0.881, 19.875], [1.891, 4.177, 25.138], [8.436, 2.432, 25.511], [9.484, 0.392, 19.476], [0.426, 7.681, 23.738], [7.043, 2.565, 21.642], [8.399, 7.682, 23.538], [8.362, 0.915, 21.312], [0.403, 6.133, 20.202], [1.183, 8.025, 21.097], [0.751, 9.428, 25.554], [9.574, 5.922, 21.933], [10.067, 3.066, 13.275], [2.342, 3.05, 16.442], [2.003, 5.646, 21.288], [9.008, 10.477, 10.645], [2.59, 3.537, 18.065], [3.528, 8.151, 19.55], [4.807, 4.083, 20.067], [8.04, 9.451, 17.334], [6.093, 1.598, 17.958], [8.328, 1.781, 16.394], [8.286, 8.11, 13.268], [10.324, 10.041, 15.619], [8.444, 0.835, 14.378], [0.794, 9.124, 17.946], [2.102, 2.724, 20.904], [3.766, 5.893, 12.375], [1.188, 9.142, 16.177], [3.948, 0.521, 13.808], [6.191, 3.452, 16.24], [2.474, 10.174, 15.728], [3.881, 6.698, 14.692], [0.505, 2.345, 19.344], [4.275, 6.081, 18.311], [2.0, 4.445, 15.542], [4.738, 8.376, 11.446]]}, "structure_after_r2SCAN": {"cell_angstrom": [10.5, 10.5, 31.0], "elements": "O Si O O O O Si O O O Si O O O Si O O Si O Si O Si O O O Si O Si Si O Si Si O O O O Si O O O O O Si O O O O O Si Si Si Si O O O O O O O O Si O O Si Si Si O O Si O Si O Hf O O O Hf Hf Hf O O O Hf Hf O O O Hf Hf O O Hf O O O O Hf O O Hf Hf Hf O O O O O O Hf O Hf O O O O O Hf O Hf Hf O Hf O Hf O O O O O O Hf O Hf O O O O O Hf Hf O O O O Tc O O O O O O O O O O La O O O Tc La La O La La O O La", "tags": "101011110110010110111010100010111101110000100001001010100100000101101100222222211122122112121111122112221122211121212121212121212211221212111211111111111111111111111111", "positions_angstrom": [[6.655, 6.612, 17.638], [9.276, 6.598, 9.156], [1.169, 10.12, 10.348], [2.996, 5.014, 5.439], [7.163, 1.566, 11.602], [6.006, 7.294, 12.756], [4.212, 4.671, 11.318], [1.992, 1.925, 13.823], [1.563, 6.036, 7.17], [8.789, 6.568, 10.727], [0.79, 1.938, 12.809], [9.256, 2.443, 7.724], [2.486, 1.594, 9.163], [10.546, 0.448, 12.636], [8.118, 1.306, 7.612], [6.389, 9.717, 10.587], [10.347, 8.381, 11.78], [5.619, 5.34, 8.71], [1.475, 6.082, 18.123], [2.642, 0.325, 10.185], [8.008, 4.013, 11.963], [3.418, 9.474, 7.693], [5.19, 5.467, 10.232], [8.483, 7.932, 8.638], [6.795, 2.545, 13.872], [4.455, 5.193, 6.142], [5.246, 6.572, 5.78], [1.819, 4.564, 6.506], [6.756, 2.993, 12.323], [4.248, 5.209, 7.8], [2.872, 6.726, 17.628], [1.321, 3.646, 10.471], [5.269, 3.517, 11.854], [0.229, 4.58, 11.248], [0.328, 7.123, 9.102], [0.667, 1.969, 16.08], [10.376, 9.938, 11.308], [2.888, 4.085, 10.508], [0.644, 3.569, 9.011], [4.739, 2.2, 7.856], [10.146, 8.079, 6.728], [4.772, 8.794, 7.117], [6.792, 8.23, 13.759], [6.522, 4.073, 8.191], [7.016, 1.912, 6.579], [3.622, 9.763, 9.296], [6.17, 6.789, 8.238], [3.458, 0.417, 11.534], [5.922, 2.996, 7.1], [5.887, 7.631, 6.864], [7.396, 0.424, 10.434], [8.675, 8.676, 7.212], [2.708, 7.602, 16.31], [8.685, 10.321, 7.261], [1.21, 2.247, 11.277], [0.257, 4.085, 6.403], [2.465, 3.141, 7.028], [9.561, 5.856, 13.047], [2.119, 8.528, 7.546], [7.323, 1.287, 9.027], [10.026, 3.853, 7.857], [3.101, 0.407, 6.96], [5.366, 3.873, 5.84], [9.249, 7.229, 12.189], [0.922, 7.451, 7.609], [9.558, 4.367, 12.363], [6.46, 7.608, 15.245], [9.201, 5.213, 8.257], [6.666, 8.016, 16.831], [5.278, 4.765, 14.837], [3.167, 1.871, 7.708], [7.318, 8.254, 6.374], [9.502, 2.195, 23.336], [8.147, 9.199, 24.797], [2.896, 5.695, 24.807], [8.146, 5.694, 24.798], [9.514, 5.694, 23.33], [6.845, 3.942, 24.436], [9.514, 9.196, 23.328], [9.648, 4.163, 19.081], [8.023, 2.05, 19.013], [9.107, 7.279, 19.143], [1.6, 7.444, 24.436], [6.851, 7.445, 24.428], [1.099, -0.031, 19.673], [8.088, 0.459, 22.846], [5.697, 2.197, 24.864], [7.43, 0.464, 17.625], [7.886, 7.266, 20.767], [2.838, 3.937, 22.855], [0.964, 7.66, 14.507], [1.592, 0.447, 24.444], [6.435, 0.04, 19.643], [6.635, 4.035, 18.742], [6.867, 5.507, 20.689], [3.733, 2.185, 15.722], [4.882, 9.263, 19.253], [0.444, 2.195, 24.866], [5.367, 3.943, 23.052], [5.452, 2.209, 19.426], [2.91, 3.91, 20.771], [4.262, 5.695, 23.334], [0.118, 3.942, 23.053], [5.706, 5.7, 24.856], [8.97, 9.211, 21.092], [5.444, 9.013, 17.363], [2.851, 7.447, 22.852], [5.366, 0.449, 23.052], [4.25, 2.196, 23.343], [9.362, 2.203, 21.191], [2.628, 0.67, 20.718], [4.107, 5.77, 21.12], [5.708, 9.194, 24.858], [6.483, 9.829, 13.859], [5.377, 7.447, 23.04], [3.695, 9.18, 21.108], [6.845, 0.448, 24.435], [6.084, 7.808, 20.002], [4.262, 9.197, 23.336], [-0.21, 9.01, 19.218], [2.888, 2.198, 24.824], [2.707, 7.273, 20.829], [8.089, 3.936, 22.848], [8.036, 3.806, 20.41], [0.455, 5.699, 24.86], [3.827, 8.752, 13.286], [2.896, 9.198, 24.808], [4.044, 2.166, 21.26], [0.118, 0.449, 23.053], [2.837, 0.459, 22.857], [5.502, 5.676, 19.099], [3.914, 0.596, 19.219], [1.593, 3.942, 24.443], [8.139, 2.197, 24.815], [9.083, 0.034, 18.857], [0.129, 7.446, 23.043], [6.701, 2.328, 21.034], [8.102, 7.447, 22.842], [8.092, 0.696, 20.698], [0.07, 5.857, 19.534], [0.88, 7.779, 20.364], [0.454, 9.192, 24.859], [9.299, 5.698, 21.224], [10.061, 3.009, 13.204], [2.15, 2.905, 15.935], [1.594, 5.429, 20.788], [8.972, 10.417, 10.653], [2.136, 3.354, 17.598], [3.445, 7.66, 18.94], [4.244, 3.867, 19.325], [7.893, 9.077, 16.89], [5.773, 1.634, 17.511], [8.15, 1.509, 16.152], [8.345, 8.128, 13.221], [10.171, 9.839, 15.194], [8.363, 0.694, 14.078], [0.547, 8.68, 17.371], [1.652, 2.44, 20.301], [3.672, 5.821, 12.258], [1.039, 8.899, 15.645], [3.998, 0.385, 13.796], [6.36, 3.575, 16.154], [2.324, 10.007, 15.402], [3.977, 6.477, 14.49], [0.039, 2.065, 18.565], [4.113, 5.723, 17.474], [2.052, 4.385, 15.087], [4.651, 8.279, 11.264]]}, "run_times": ["melt and quench of 2 cells with the learned potential PET-MAD, 64 runs (168 atoms): 2,134 to 11,784 s each on 4 vCPUs (AMD EPYC, Intel Xeon).", "r²SCAN relaxation, 128 runs (168 atoms): 155 to 1,141 s each on 16 vCPUs (AMD EPYC, Intel Xeon).", "HSE06 single point, 4 runs (168 atoms): 984 to 2,833 s each on 16 vCPUs (AMD EPYC, Intel Xeon)."]}